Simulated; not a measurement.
{"formula": "Na3B7O12", "space_group": "P-1", "property": "infrared spectrum", "method": {"name": "r²SCAN, from the harmonic vibrations at Γ and the Born charges", "program": "dft", "known_error": "In our tests of r²SCAN on 200 measured infrared and Raman lines of 41 crystals, half of the frequencies were within 1.6% and nine in ten within 7%, soft ones worst, but no intensity was compared with a measurement."}, "notes": ["By symmetry, the optical modes are 66Ag, seen in Raman spectra alone; and 63Au, seen in infrared spectra alone.", "Only a few kinds of bond are examined in naming a mode's motion, so it may also stretch others.", "The lines are at their harmonic, transverse frequencies. Stability away from Γ wasn't calculated. Intensities are areas, averaged over directions and for a mole of the formula as it's written. A relative one has the largest as 100, and is null where symmetry forbids the line. Only the main shares of the kinetic energy are given.", "The remaining notes are on the crystal's structure and ground state.", "The gap in r²SCAN is typically 20 to 30% too narrow, by our tests."], "structure": {"cell": {"a": 6.649, "b": 8.226, "c": 8.867, "alpha": 95.55, "beta": 100.54, "gamma": 99.5}, "sites": [["Na", "2i", 0.0514, 0.0811, 0.2882], ["Na", "2i", 0.2659, 0.2293, 0.9786], ["Na", "2i", 0.4322, 0.268, 0.6638], ["B", "2i", 0.0989, 0.731, 0.2463], ["B", "2i", 0.1586, 0.4504, 0.2936], ["B", "2i", 0.1881, 0.4947, 0.725], ["B", "2i", 0.2729, 0.8708, 0.0487], ["B", "2i", 0.2886, 0.8468, 0.527], ["B", "2i", 0.4021, 0.9538, 0.8086], ["B", "2i", 0.4888, 0.3052, 0.3061], ["O", "2i", 0.045, 0.5946, 0.6839], ["O", "2i", 0.0994, 0.8154, 0.1067], ["O", "2i", 0.1242, 0.3375, 0.7595], ["O", "2i", 0.1735, 0.8572, 0.3846], ["O", "2i", 0.219, 0.5979, 0.2433], ["O", "2i", 0.2396, 0.9221, 0.9052], ["O", "2i", 0.2756, 0.3315, 0.3165], ["O", "2i", 0.2837, 0.9614, 0.65], ["O", "2i", 0.3946, 0.5411, 0.7325], ["O", "2i", 0.4122, 0.7305, 0.5431], ["O", "2i", 0.4638, 0.1655, 0.1883], ["O", "2i", 0.4706, 0.8771, 0.1342]], "relaxed_in": "r²SCAN", "starting_structure": "a measured one from the Crystallography Open Database"}, "values": {"infrared_active_lines": 63, "strongest_line_cm-1": 901, "its_intensity_km_per_mol": 2410, "total_intensity_km_per_mol": 17396, "highest_polar_longitudinal_frequency_cm-1": 1526, "lines": [{"frequency_cm-1": 78, "symmetry": "Ag", "relative_intensity": null, "raman_active": true, "kinetic_energy": "O 76%"}, {"frequency_cm-1": 89, "symmetry": "Ag", "relative_intensity": null, "raman_active": true, "kinetic_energy": "O 53%, Na 34%"}, {"frequency_cm-1": 96, "symmetry": "Ag", "relative_intensity": null, "raman_active": true, "kinetic_energy": "Na 53%, O 39%"}, {"frequency_cm-1": 96, "symmetry": "Au", "relative_intensity": 0, "raman_active": false, "kinetic_energy": "O 70%, Na 15%"}, {"frequency_cm-1": 102, "symmetry": "Au", "relative_intensity": 2, "raman_active": false, "kinetic_energy": "O 62%, Na 33%"}, {"frequency_cm-1": 111, "symmetry": "Ag", "relative_intensity": null, "raman_active": true, "kinetic_energy": "O 61%, Na 23%, B 16%"}, {"frequency_cm-1": 116, "symmetry": "Au", "relative_intensity": 2, "raman_active": false, "kinetic_energy": "Na 77%, O 19%"}, {"frequency_cm-1": 119, "symmetry": "Ag", "relative_intensity": null, "raman_active": true, "kinetic_energy": "O 52%, Na 31%, B 17%"}, {"frequency_cm-1": 121, "symmetry": "Au", "relative_intensity": 0, "raman_active": false, "kinetic_energy": "Na 62%, O 34%"}, {"frequency_cm-1": 126, "symmetry": "Ag", "relative_intensity": null, "raman_active": true, "kinetic_energy": "Na 64%, O 30%"}, {"frequency_cm-1": 137, "symmetry": "Au", "relative_intensity": 0, "raman_active": false, "kinetic_energy": "O 75%, Na 19%"}, {"frequency_cm-1": 140, "symmetry": "Ag", "relative_intensity": null, "raman_active": true, "kinetic_energy": "Na 54%, O 39%"}, {"frequency_cm-1": 149, "symmetry": "Au", "relative_intensity": 1, "raman_active": false, "kinetic_energy": "Na 50%, O 43%"}, {"frequency_cm-1": 149, "symmetry": "Ag", "relative_intensity": null, "raman_active": true, "kinetic_energy": "O 70%, Na 17%"}, {"frequency_cm-1": 156, "symmetry": "Ag", "relative_intensity": null, "raman_active": true, "kinetic_energy": "Na 47%, O 43%"}, {"frequency_cm-1": 160, "symmetry": "Ag", "relative_intensity": null, "raman_active": true, "kinetic_energy": "Na 58%, O 35%"}, {"frequency_cm-1": 162, "symmetry": "Au", "relative_intensity": 0, "raman_active": false, "kinetic_energy": "Na 49%, O 44%"}, {"frequency_cm-1": 171, "symmetry": "Au", "relative_intensity": 2, "raman_active": false, "kinetic_energy": "Na 70%, O 24%"}, {"frequency_cm-1": 179, "symmetry": "Ag", "relative_intensity": null, "raman_active": true, "kinetic_energy": "O 49%, Na 39%"}, {"frequency_cm-1": 184, "symmetry": "Au", "relative_intensity": 0, "raman_active": false, "kinetic_energy": "O 53%, Na 36%"}, {"frequency_cm-1": 186, "symmetry": "Ag", "relative_intensity": null, "raman_active": true, "kinetic_energy": "O 47%, Na 47%"}, {"frequency_cm-1": 200, "symmetry": "Ag", "relative_intensity": null, "raman_active": true, "kinetic_energy": "Na 59%, O 38%"}, {"frequency_cm-1": 211, "symmetry": "Au", "relative_intensity": 2, "raman_active": false, "kinetic_energy": "Na 56%, O 39%"}, {"frequency_cm-1": 213, "symmetry": "Au", "relative_intensity": 0, "raman_active": false, "kinetic_energy": "Na 59%, O 36%"}, {"frequency_cm-1": 213, "symmetry": "Ag", "relative_intensity": null, "raman_active": true, "kinetic_energy": "O 49%, Na 44%"}, {"frequency_cm-1": 224, "symmetry": "Au", "relative_intensity": 1, "raman_active": false, "kinetic_energy": "O 58%, Na 35%"}, {"frequency_cm-1": 227, "symmetry": "Ag", "relative_intensity": null, "raman_active": true, "kinetic_energy": "Na 59%, O 34%"}, {"frequency_cm-1": 230, "symmetry": "Au", "relative_intensity": 4, "raman_active": false, "kinetic_energy": "Na 81%, O 16%"}, {"frequency_cm-1": 234, "symmetry": "Ag", "relative_intensity": null, "raman_active": true, "kinetic_energy": "Na 52%, O 42%"}, {"frequency_cm-1": 245, "symmetry": "Ag", "relative_intensity": null, "raman_active": true, "kinetic_energy": "Na 59%, O 37%"}, {"frequency_cm-1": 249, "symmetry": "Au", "relative_intensity": 1, "raman_active": false, "kinetic_energy": "Na 52%, O 42%"}, {"frequency_cm-1": 256, "symmetry": "Ag", "relative_intensity": null, "raman_active": true, "kinetic_energy": "O 46%, Na 46%"}, {"frequency_cm-1": 263, "symmetry": "Ag", "relative_intensity": null, "raman_active": true, "kinetic_energy": "O 55%, Na 39%"}, {"frequency_cm-1": 267, "symmetry": "Au", "relative_intensity": 0, "raman_active": false, "kinetic_energy": "O 56%, Na 35%"}, {"frequency_cm-1": 285, "symmetry": "Au", "relative_intensity": 5, "raman_active": false, "kinetic_energy": "Na 57%, O 35%"}, {"frequency_cm-1": 290, "symmetry": "Ag", "relative_intensity": null, "raman_active": true, "kinetic_energy": "O 77%"}, {"frequency_cm-1": 299, "symmetry": "Au", "relative_intensity": 0, "raman_active": false, "kinetic_energy": "O 69%, B 17%"}, {"frequency_cm-1": 299, "symmetry": "Au", "relative_intensity": 0, "raman_active": false, "kinetic_energy": "O 83%"}, {"frequency_cm-1": 313, "symmetry": "Ag", "relative_intensity": null, "raman_active": true, "kinetic_energy": "O 81%, B 16%"}, {"frequency_cm-1": 321, "symmetry": "Au", "relative_intensity": 0, "raman_active": false, "kinetic_energy": "O 72%, B 17%"}, {"frequency_cm-1": 326, "symmetry": "Ag", "relative_intensity": null, "raman_active": true, "kinetic_energy": "O 61%, Na 24%"}, {"frequency_cm-1": 336, "symmetry": "Ag", "relative_intensity": null, "raman_active": true, "kinetic_energy": "O 84%"}, {"frequency_cm-1": 353, "symmetry": "Au", "relative_intensity": 0, "raman_active": false, "kinetic_energy": "O 88%"}, {"frequency_cm-1": 354, "symmetry": "Au", "relative_intensity": 0, "raman_active": false, "kinetic_energy": "O 86%"}, {"frequency_cm-1": 360, "symmetry": "Ag", "relative_intensity": null, "raman_active": true, "kinetic_energy": "O 80%"}, {"frequency_cm-1": 362, "symmetry": "Au", "relative_intensity": 0, "raman_active": false, "kinetic_energy": "O 86%"}, {"frequency_cm-1": 373, "symmetry": "Ag", "relative_intensity": null, "raman_active": true, "kinetic_energy": "O 84%"}, {"frequency_cm-1": 408, "symmetry": "Au", "relative_intensity": 0, "raman_active": false, "kinetic_energy": "O 80%, B 17%"}, {"frequency_cm-1": 411, "symmetry": "Ag", "relative_intensity": null, "raman_active": true, "kinetic_energy": "O 83%"}, {"frequency_cm-1": 427, "symmetry": "Ag", "relative_intensity": null, "raman_active": true, "kinetic_energy": "O 84%"}, {"frequency_cm-1": 438, "symmetry": "Au", "relative_intensity": 0, "raman_active": false, "kinetic_energy": "O 84%"}, {"frequency_cm-1": 468, "symmetry": "Ag", "relative_intensity": null, "raman_active": true, "kinetic_energy": "O 82%, B 17%"}, {"frequency_cm-1": 476, "symmetry": "Au", "relative_intensity": 0, "raman_active": false, "kinetic_energy": "O 87%"}, {"frequency_cm-1": 485, "symmetry": "Ag", "relative_intensity": null, "raman_active": true, "kinetic_energy": "O 81%, B 17%"}, {"frequency_cm-1": 487, "symmetry": "Au", "relative_intensity": 0, "raman_active": false, "kinetic_energy": "O 84%"}, {"frequency_cm-1": 490, "symmetry": "Ag", "relative_intensity": null, "raman_active": true, "kinetic_energy": "O 74%, B 25%"}, {"frequency_cm-1": 502, "symmetry": "Au", "relative_intensity": 0, "raman_active": false, "kinetic_energy": "O 86%"}, {"frequency_cm-1": 508, "symmetry": "Ag", "relative_intensity": null, "raman_active": true, "kinetic_energy": "O 85%"}, {"frequency_cm-1": 515, "symmetry": "Au", "relative_intensity": 2, "raman_active": false, "kinetic_energy": "O 75%, B 25%"}, {"frequency_cm-1": 518, "symmetry": "Ag", "relative_intensity": null, "raman_active": true, "kinetic_energy": "O 70%, B 29%"}, {"frequency_cm-1": 532, "symmetry": "Au", "relative_intensity": 0, "raman_active": false, "kinetic_energy": "O 85%"}, {"frequency_cm-1": 586, "symmetry": "Au", "relative_intensity": 0, "raman_active": false, "kinetic_energy": "O 73%, B 27%"}, {"frequency_cm-1": 589, "symmetry": "Ag", "relative_intensity": null, "raman_active": true, "kinetic_energy": "O 85%"}, {"frequency_cm-1": 595, "symmetry": "Ag", "relative_intensity": null, "raman_active": true, "kinetic_energy": "O 71%, B 29%"}, {"frequency_cm-1": 605, "symmetry": "Au", "relative_intensity": 2, "raman_active": false, "kinetic_energy": "O 77%, B 23%"}, {"frequency_cm-1": 624, "symmetry": "Ag", "relative_intensity": null, "raman_active": true, "kinetic_energy": "O 71%, B 29%"}, {"frequency_cm-1": 629, "symmetry": "Au", "relative_intensity": 2, "raman_active": false, "kinetic_energy": "O 65%, B 35%"}, {"frequency_cm-1": 643, "symmetry": "Ag", "relative_intensity": null, "raman_active": true, "kinetic_energy": "O 69%, B 31%"}, {"frequency_cm-1": 654, "symmetry": "Au", "relative_intensity": 3, "raman_active": false, "kinetic_energy": "O 73%, B 27%"}, {"frequency_cm-1": 659, "symmetry": "Au", "relative_intensity": 4, "raman_active": false, "kinetic_energy": "O 61%, B 39%"}, {"frequency_cm-1": 664, "symmetry": "Ag", "relative_intensity": null, "raman_active": true, "kinetic_energy": "B 82%, O 18%"}, {"frequency_cm-1": 678, "symmetry": "Au", "relative_intensity": 1, "raman_active": false, "kinetic_energy": "B 79%, O 21%"}, {"frequency_cm-1": 678, "symmetry": "Ag", "relative_intensity": null, "raman_active": true, "kinetic_energy": "O 65%, B 35%"}, {"frequency_cm-1": 690, "symmetry": "Au", "relative_intensity": 4, "raman_active": false, "kinetic_energy": "B 69%, O 31%"}, {"frequency_cm-1": 697, "symmetry": "Ag", "relative_intensity": null, "raman_active": true, "kinetic_energy": "B 72%, O 28%"}, {"frequency_cm-1": 703, "symmetry": "Ag", "relative_intensity": null, "raman_active": true, "kinetic_energy": "O 61%, B 39%"}, {"frequency_cm-1": 708, "symmetry": "Au", "relative_intensity": 5, "raman_active": false, "kinetic_energy": "B 54%, O 46%"}, {"frequency_cm-1": 714, "symmetry": "Au", "relative_intensity": 1, "raman_active": false, "kinetic_energy": "B 66%, O 34%"}, {"frequency_cm-1": 723, "symmetry": "Au", "relative_intensity": 1, "raman_active": false, "kinetic_energy": "O 72%, B 28%"}, {"frequency_cm-1": 724, "symmetry": "Ag", "relative_intensity": null, "raman_active": true, "kinetic_energy": "B 61%, O 39%"}, {"frequency_cm-1": 743, "symmetry": "Ag", "relative_intensity": null, "raman_active": true, "kinetic_energy": "O 66%, B 34%"}, {"frequency_cm-1": 746, "symmetry": "Au", "relative_intensity": 4, "raman_active": false, "kinetic_energy": "O 88%"}, {"frequency_cm-1": 750, "symmetry": "Ag", "relative_intensity": null, "raman_active": true, "kinetic_energy": "O 65%, B 35%"}, {"frequency_cm-1": 761, "symmetry": "Ag", "relative_intensity": null, "raman_active": true, "kinetic_energy": "O 89%"}, {"frequency_cm-1": 771, "symmetry": "Au", "relative_intensity": 7, "raman_active": false, "kinetic_energy": "O 87%"}, {"frequency_cm-1": 792, "symmetry": "Ag", "relative_intensity": null, "raman_active": true, "kinetic_energy": "O 75%, B 25%"}, {"frequency_cm-1": 793, "symmetry": "Au", "relative_intensity": 14, "raman_active": false, "kinetic_energy": "O 69%, B 31%"}, {"frequency_cm-1": 826, "symmetry": "Au", "relative_intensity": 29, "raman_active": false, "kinetic_energy": "B 56%, O 44%", "motion": "stretches B–O"}, {"frequency_cm-1": 845, "symmetry": "Ag", "relative_intensity": null, "raman_active": true, "kinetic_energy": "O 60%, B 40%"}, {"frequency_cm-1": 846, "symmetry": "Ag", "relative_intensity": null, "raman_active": true, "kinetic_energy": "B 60%, O 40%", "motion": "stretches B–O"}, {"frequency_cm-1": 868, "symmetry": "Au", "relative_intensity": 14, "raman_active": false, "kinetic_energy": "B 62%, O 38%", "motion": "stretches B–O"}, {"frequency_cm-1": 869, "symmetry": "Ag", "relative_intensity": null, "raman_active": true, "kinetic_energy": "B 58%, O 42%", "motion": "stretches B–O"}, {"frequency_cm-1": 881, "symmetry": "Au", "relative_intensity": 58, "raman_active": false, "kinetic_energy": "B 58%, O 42%", "motion": "stretches B–O"}, {"frequency_cm-1": 893, "symmetry": "Ag", "relative_intensity": null, "raman_active": true, "kinetic_energy": "B 55%, O 45%", "motion": "stretches B–O"}, {"frequency_cm-1": 901, "symmetry": "Au", "relative_intensity": 100, "raman_active": false, "kinetic_energy": "B 64%, O 36%", "motion": "stretches B–O"}, {"frequency_cm-1": 922, "symmetry": "Ag", "relative_intensity": null, "raman_active": true, "kinetic_energy": "B 60%, O 40%", "motion": "stretches B–O"}, {"frequency_cm-1": 927, "symmetry": "Au", "relative_intensity": 21, "raman_active": false, "kinetic_energy": "B 54%, O 46%", "motion": "stretches B–O"}, {"frequency_cm-1": 945, "symmetry": "Ag", "relative_intensity": null, "raman_active": true, "kinetic_energy": "B 53%, O 47%", "motion": "stretches B–O"}, {"frequency_cm-1": 950, "symmetry": "Au", "relative_intensity": 4, "raman_active": false, "kinetic_energy": "O 66%, B 34%", "motion": "stretches B–O"}, {"frequency_cm-1": 979, "symmetry": "Au", "relative_intensity": 33, "raman_active": false, "kinetic_energy": "B 54%, O 46%", "motion": "stretches B–O"}, {"frequency_cm-1": 991, "symmetry": "Ag", "relative_intensity": null, "raman_active": true, "kinetic_energy": "B 57%, O 43%", "motion": "stretches B–O"}, {"frequency_cm-1": 1014, "symmetry": "Ag", "relative_intensity": null, "raman_active": true, "kinetic_energy": "O 62%, B 38%", "motion": "stretches B–O"}, {"frequency_cm-1": 1022, "symmetry": "Au", "relative_intensity": 37, "raman_active": false, "kinetic_energy": "O 54%, B 46%", "motion": "stretches B–O"}, {"frequency_cm-1": 1054, "symmetry": "Ag", "relative_intensity": null, "raman_active": true, "kinetic_energy": "O 76%, B 24%", "motion": "stretches B–O"}, {"frequency_cm-1": 1055, "symmetry": "Au", "relative_intensity": 15, "raman_active": false, "kinetic_energy": "O 58%, B 42%", "motion": "stretches B–O"}, {"frequency_cm-1": 1081, "symmetry": "Au", "relative_intensity": 14, "raman_active": false, "kinetic_energy": "B 51%, O 49%", "motion": "stretches B–O"}, {"frequency_cm-1": 1104, "symmetry": "Ag", "relative_intensity": null, "raman_active": true, "kinetic_energy": "B 61%, O 39%", "motion": "stretches B–O"}, {"frequency_cm-1": 1106, "symmetry": "Au", "relative_intensity": 7, "raman_active": false, "kinetic_energy": "O 63%, B 37%", "motion": "stretches B–O"}, {"frequency_cm-1": 1107, "symmetry": "Ag", "relative_intensity": null, "raman_active": true, "kinetic_energy": "O 59%, B 41%", "motion": "stretches B–O"}, {"frequency_cm-1": 1120, "symmetry": "Au", "relative_intensity": 4, "raman_active": false, "kinetic_energy": "O 57%, B 43%", "motion": "stretches B–O"}, {"frequency_cm-1": 1121, "symmetry": "Ag", "relative_intensity": null, "raman_active": true, "kinetic_energy": "O 53%, B 47%", "motion": "stretches B–O"}, {"frequency_cm-1": 1136, "symmetry": "Au", "relative_intensity": 21, "raman_active": false, "kinetic_energy": "B 61%, O 39%", "motion": "stretches B–O"}, {"frequency_cm-1": 1164, "symmetry": "Ag", "relative_intensity": null, "raman_active": true, "kinetic_energy": "B 52%, O 47%", "motion": "stretches B–O"}, {"frequency_cm-1": 1267, "symmetry": "Ag", "relative_intensity": null, "raman_active": true, "kinetic_energy": "B 63%, O 37%", "motion": "stretches B–O"}, {"frequency_cm-1": 1275, "symmetry": "Au", "relative_intensity": 47, "raman_active": false, "kinetic_energy": "B 63%, O 36%", "motion": "stretches B–O"}, {"frequency_cm-1": 1295, "symmetry": "Ag", "relative_intensity": null, "raman_active": true, "kinetic_energy": "B 78%, O 22%", "motion": "stretches B–O"}, {"frequency_cm-1": 1296, "symmetry": "Au", "relative_intensity": 51, "raman_active": false, "kinetic_energy": "B 76%, O 24%", "motion": "stretches B–O"}, {"frequency_cm-1": 1307, "symmetry": "Au", "relative_intensity": 57, "raman_active": false, "kinetic_energy": "B 79%, O 21%", "motion": "stretches B–O"}, {"frequency_cm-1": 1310, "symmetry": "Ag", "relative_intensity": null, "raman_active": true, "kinetic_energy": "B 77%, O 23%", "motion": "stretches B–O"}, {"frequency_cm-1": 1326, "symmetry": "Ag", "relative_intensity": null, "raman_active": true, "kinetic_energy": "B 74%, O 26%", "motion": "stretches B–O"}, {"frequency_cm-1": 1348, "symmetry": "Au", "relative_intensity": 9, "raman_active": false, "kinetic_energy": "B 73%, O 27%", "motion": "stretches B–O"}, {"frequency_cm-1": 1374, "symmetry": "Ag", "relative_intensity": null, "raman_active": true, "kinetic_energy": "B 69%, O 31%", "motion": "stretches B–O"}, {"frequency_cm-1": 1387, "symmetry": "Ag", "relative_intensity": null, "raman_active": true, "kinetic_energy": "B 74%, O 26%", "motion": "stretches B–O"}, {"frequency_cm-1": 1388, "symmetry": "Au", "relative_intensity": 27, "raman_active": false, "kinetic_energy": "B 71%, O 29%", "motion": "stretches B–O"}, {"frequency_cm-1": 1402, "symmetry": "Au", "relative_intensity": 67, "raman_active": false, "kinetic_energy": "B 72%, O 28%", "motion": "stretches B–O"}, {"frequency_cm-1": 1416, "symmetry": "Ag", "relative_intensity": null, "raman_active": true, "kinetic_energy": "B 71%, O 29%", "motion": "stretches B–O"}, {"frequency_cm-1": 1433, "symmetry": "Au", "relative_intensity": 10, "raman_active": false, "kinetic_energy": "B 68%, O 32%", "motion": "stretches B–O"}, {"frequency_cm-1": 1496, "symmetry": "Au", "relative_intensity": 14, "raman_active": false, "kinetic_energy": "B 69%, O 31%", "motion": "stretches B–O"}, {"frequency_cm-1": 1496, "symmetry": "Ag", "relative_intensity": null, "raman_active": true, "kinetic_energy": "B 69%, O 31%", "motion": "stretches B–O"}]}, "ground_state": {"method": "r²SCAN", "program": "dft", "energy_above_hull_meV_per_atom": 0, "magnetic_order": "none"}, "notes_on_the_results": {"notes": ["The Born charges, as means over directions and each element's atoms, are 1.09 for Na, 2.21 for B and −1.56 for O. A line's dipole needn't follow from the mean Born charges, since their principal values run from 0.67 to 3.12 for B and from −2.95 to −0.57 for O."]}, "run_times": {"this_property": ["r²SCAN DFPT Γ-point phonons, permittivity and Born charges with their ground state (44 atoms, 24 k-points, further k-points of its own for the field's response): 2.3 min on 16 vCPUs (Intel Xeon)."]}}